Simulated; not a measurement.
{"material": "amorphous SiO₂/largely crystalline HfO₂ with an oxide layer of 75% La and 25% Li", "family": "dipole layers between amorphous silica and largely crystalline hafnia", "design": {"dopant": "La", "codopant": "Li", "share": 25}, "added_cations_1e14_per_cm2": {"La": 5.44, "Li": 1.81}, "method": "Learned potentials made this structure. NEP89 quenched the two films, and PET-MAD relaxed them, and then, with every mass set to 25 u, melted the middle of the stack at 5000 K, held it at 3200 K for 4.5 ps, cooled it to 1400 K in 9 ps and then to 100 K, and relaxed it. r²SCAN at 500 eV (PAW, Γ point, dipole correction) then relaxed it for up to 12 steps, towards 0.12 eV/Å. Atoms tagged 0 stayed where the potentials put them, and those tagged 2 moved as one body. The undoped stacks' and crystalline oxides' values were calculated beforehand in the DFT code, with the same PAW files. A threshold shift is the vacuum step of a blank, which is the same stack with a layer of HfO₂, less this stack's.", "check_against_measurements": "This method missed its check: for six elements, differences between mean shifts were 0.32 V off, where 0.25 was allowed and predicting no change gives 0.44. That supports a large change's direction, and not its size. The other quantities are unchecked. No measured shift was compared for Li.", "limits": "There is no silicon channel, gate metal or fixed charge, and the layer was put at the interface by hand. The potentials have no explicit long-range electrostatics. PET-MAD's energies favour large dipoles more than r²SCAN's do, so it probably exaggerates differences between layers. The slab's free faces can set its gap. The melt's height is fixed by an assumed volume for each oxide, which the added thickness mostly repeats.", "note": "This is one small glass. Its step scatters from glass to glass by 0.6 to 1.2 V, depending on the layer, so only the mean of many is a prediction. A state's shares are as the DFT code divides it among the atoms, and another division would give other shares.", "zero_of_the_shifts": "The blank only adds HfO₂ to HfO₂, which should shift nothing, yet its vacuum step lies 0.26 ± 0.05 V from that of the stack with no layer, for an unknown cause. So the zero of these shifts is unsure by about that much, and those from the blank were mostly more negative than the measured ones.", "threshold_shift_of_all_cells_V": {"mean": -0.738, "standard_error": 0.068, "cells": 127, "mean_from_the_stack_with_no_layer": -0.471}, "r2SCAN": {"vacuum_step_hafnia_less_silica_eV": 0.147, "slab_gap_eV": 3.943, "highest_filled_state_shares": {"O": 0.95, "Si": 0.0, "Hf": 0.05, "Li": 0.0, "La": 0.0}, "lowest_empty_state_shares": {"O": 0.61, "Si": 0.13, "Hf": 0.13, "Li": 0.02, "La": 0.11}, "threshold_shift_V": -1.824, "largest_force_left_eV_per_angstrom": 0.252, "dopants": {"La": {"effective_coordination_number": 5.21, "oxygen_bond_angstrom": 2.419, "share_of_its_oxygens_on_Si": 0.35, "share_of_its_oxygens_on_Hf": 0.77}, "Li": {"effective_coordination_number": 2.91, "oxygen_bond_angstrom": 1.88, "share_of_its_oxygens_on_Si": 0.33, "share_of_its_oxygens_on_Hf": 0.83}}, "Si_O_Si_bridges": 42, "oxygens_on_one_Si": 12, "O_O_bonds": 0}, "structure_from_the_learned_potentials": {"cell_angstrom": [10.5, 10.5, 29.0], "elements": "O O O O Si O O Si Si Si O O Si O O O O Si Si O O O O O Si Si O Si O O O O O Si Si Si O Si Si Si Si O O O O O O Si O O O O O O O O O O Si Si Si O O Si O O Si O O O Si O O O Hf O O Hf O O O Hf O O Hf O Hf Hf O O O O Hf Hf Hf O O O Hf Hf O O O O O O O Hf Hf Hf Hf O O Hf Hf O O O O Hf O O Hf Hf O Hf O Hf O O O Hf O O O O O O Hf O O O O O Li O Li La O La O O O O O O La O La O La La", "tags": "010010111110011101101110100110101000000001110010011010100001000001101110212112121222212221121112211222222211111112221111121121121212121222221211111111111111111111", "positions_angstrom": [[6.782, 2.084, 7.436], [8.686, 8.66, 10.588], [2.41, 1.189, 8.233], [6.141, 0.869, 5.196], [1.249, 5.698, 12.196], [6.708, 7.78, 6.464], [5.015, 8.046, 11.794], [10.296, 0.673, 11.494], [10.278, 5.175, 9.723], [5.538, 8.893, 13.112], [10.253, 2.02, 12.43], [4.824, 8.987, 5.317], [7.979, 6.825, 6.882], [5.149, 2.665, 11.932], [4.493, 5.967, 10.106], [1.032, 7.141, 12.875], [10.348, 5.186, 8.118], [2.415, 0.4, 9.683], [8.231, 7.364, 9.749], [9.706, 1.882, 7.838], [1.253, 0.552, 10.843], [2.663, 3.645, 16.11], [8.972, 6.012, 10.257], [5.014, 4.557, 7.633], [3.479, 2.246, 16.012], [10.426, 5.354, 6.502], [1.465, 5.712, 6.05], [9.721, 3.477, 11.919], [2.231, 9.351, 9.216], [2.702, 5.34, 8.328], [1.041, 5.757, 10.564], [10.083, 3.88, 5.946], [10.02, 3.674, 10.339], [9.359, 0.531, 8.673], [7.016, 2.098, 5.823], [4.957, 0.007, 5.924], [5.346, 5.989, 5.374], [6.513, 0.741, 8.293], [1.21, 9.049, 7.956], [5.143, 7.518, 5.984], [9.977, 2.309, 6.292], [6.658, 7.186, 9.941], [9.721, 9.983, 12.473], [10.385, 4.768, 12.724], [9.336, 6.486, 6.007], [7.905, 10.429, 8.311], [3.689, 0.924, 10.488], [2.366, 6.455, 7.201], [0.948, 1.643, 5.957], [3.784, 1.571, 17.505], [6.045, 1.36, 9.74], [7.331, 5.355, 7.072], [8.585, 7.398, 12.862], [8.602, 1.874, 5.483], [4.11, 3.421, 9.656], [1.222, 7.476, 7.746], [6.362, 3.542, 5.423], [3.753, 7.246, 6.847], [2.174, 0.802, 6.637], [5.57, 6.729, 11.03], [5.979, 4.816, 6.353], [10.334, 9.829, 8.232], [5.356, 10.391, 7.522], [4.13, 4.898, 8.949], [1.809, 9.721, 6.609], [2.596, 4.993, 12.65], [4.765, 2.16, 10.453], [3.577, 0.885, 5.816], [9.288, 0.887, 10.252], [6.214, 5.756, 12.176], [8.548, 8.842, 12.204], [8.545, 7.534, 8.202], [7.632, 5.606, 21.977], [7.983, 6.822, 17.896], [2.38, 6.725, 22.274], [0.302, 6.957, 17.865], [8.991, 4.334, 16.796], [9.382, 1.474, 22.275], [9.35, 9.15, 18.849], [7.63, 8.132, 21.785], [8.148, 4.336, 19.364], [4.13, 4.141, 23.374], [4.122, 2.885, 21.791], [5.88, 8.098, 23.737], [2.38, 1.476, 22.275], [6.409, 9.352, 18.924], [5.882, 6.724, 22.269], [4.129, 9.39, 23.372], [2.383, 5.291, 23.804], [1.516, 9.594, 18.782], [4.689, 5.666, 15.881], [0.627, 8.132, 21.788], [7.546, 7.926, 19.639], [3.929, 7.596, 15.883], [2.082, 10.166, 16.706], [5.883, 5.29, 23.798], [0.628, 2.882, 21.793], [7.675, 1.627, 15.234], [9.09, 8.19, 16.757], [5.881, 1.474, 22.274], [9.381, 2.846, 23.746], [2.378, 8.098, 23.743], [5.88, 0.038, 23.8], [2.381, 0.04, 23.802], [4.13, 0.359, 21.982], [7.63, 2.882, 21.79], [5.849, 1.634, 20.168], [0.892, 7.582, 14.799], [7.647, 2.477, 19.543], [10.252, 0.453, 18.842], [4.114, 2.455, 19.395], [3.873, 4.256, 18.667], [0.922, 4.427, 18.515], [0.63, 9.387, 23.373], [7.631, 9.386, 23.371], [9.381, 0.037, 23.802], [6.982, 4.874, 14.678], [2.164, 6.37, 15.648], [5.927, 6.925, 20.104], [2.543, 5.159, 17.496], [9.434, 6.796, 20.137], [7.631, 0.357, 21.984], [7.952, 5.519, 13.201], [9.619, 5.319, 18.41], [9.38, 8.095, 23.74], [0.656, 7.901, 19.601], [2.42, 1.77, 20.088], [7.632, 4.14, 23.37], [3.538, 6.931, 17.789], [9.379, 5.289, 23.8], [4.813, 2.478, 15.095], [0.631, 4.138, 23.377], [6.321, 2.758, 17.985], [5.879, 2.849, 23.742], [2.291, 7.001, 20.148], [0.631, 0.355, 21.982], [0.632, 5.604, 21.984], [2.379, 2.849, 23.747], [9.382, 6.723, 22.271], [4.122, 8.134, 21.788], [9.478, 1.654, 20.204], [4.13, 5.608, 21.983], [8.584, 1.308, 17.929], [0.325, 9.191, 16.129], [1.126, 3.24, 20.047], [8.193, 3.62, 12.414], [3.16, 10.431, 13.949], [6.582, 1.492, 13.32], [0.719, 1.176, 17.299], [4.481, 4.586, 13.843], [9.571, 6.945, 15.287], [2.531, 8.884, 14.972], [4.868, 10.327, 13.348], [5.333, 7.933, 14.39], [2.557, 1.082, 15.305], [7.104, 9.47, 12.7], [9.598, 2.357, 15.984], [4.003, 9.365, 17.022], [6.526, 4.837, 17.083], [7.687, 9.322, 16.155], [6.369, 0.403, 17.019], [4.161, 8.433, 19.414]]}, "structure_after_r2SCAN": {"cell_angstrom": [10.5, 10.5, 29.0], "elements": "O O O O Si O O Si Si Si O O Si O O O O Si Si O O O O O Si Si O Si O O O O O Si Si Si O Si Si Si Si O O O O O O Si O O O O O O O O O O Si Si Si O O Si O O Si O O O Si O O O Hf O O Hf O O O Hf O O Hf O Hf Hf O O O O Hf Hf Hf O O O Hf Hf O O O O O O O Hf Hf Hf Hf O O Hf Hf O O O O Hf O O Hf Hf O Hf O Hf O O O Hf O O O O O O Hf O O O O O Li O Li La O La O O O O O O La O La O La La", "tags": "010010111110011101101110100110101000000001110010011010100001000001101110212112121222212221121112211222222211111112221111121121121212121222221211111111111111111111", "positions_angstrom": [[6.782, 2.084, 7.436], [9.011, 8.468, 10.571], [2.41, 1.189, 8.233], [6.141, 0.869, 5.196], [1.271, 5.589, 12.105], [6.708, 7.78, 6.464], [5.075, 8.057, 11.782], [10.38, 0.564, 11.481], [10.33, 5.105, 9.697], [5.82, 8.955, 12.971], [10.324, 1.931, 12.408], [4.824, 8.987, 5.317], [7.979, 6.825, 6.882], [5.156, 2.684, 11.918], [4.533, 6.032, 10.019], [1.239, 7.02, 12.822], [10.348, 5.186, 8.118], [2.466, 0.378, 9.66], [8.325, 7.274, 9.754], [9.706, 1.882, 7.838], [1.317, 0.523, 10.808], [3.135, 3.474, 15.984], [8.93, 5.82, 10.213], [5.014, 4.557, 7.633], [3.876, 2.027, 15.861], [10.426, 5.354, 6.502], [1.465, 5.712, 6.05], [9.826, 3.333, 11.726], [2.274, 9.336, 9.181], [2.702, 5.34, 8.328], [1.024, 5.821, 10.5], [10.083, 3.88, 5.946], [10.309, 3.552, 10.201], [9.359, 0.531, 8.673], [7.016, 2.098, 5.823], [4.957, 0.007, 5.924], [5.346, 5.989, 5.374], [6.513, 0.741, 8.293], [1.21, 9.049, 7.956], [5.143, 7.518, 5.984], [9.977, 2.309, 6.292], [6.757, 7.231, 10.009], [9.929, 9.848, 12.461], [10.34, 4.684, 12.556], [9.336, 6.486, 6.007], [7.905, 10.429, 8.311], [3.735, 0.912, 10.455], [2.366, 6.455, 7.201], [0.948, 1.643, 5.957], [4.186, 1.236, 17.271], [6.065, 1.382, 9.728], [7.331, 5.355, 7.072], [8.672, 7.249, 12.846], [8.602, 1.874, 5.483], [4.119, 3.426, 9.65], [1.222, 7.476, 7.746], [6.362, 3.542, 5.423], [3.753, 7.246, 6.847], [2.174, 0.802, 6.637], [5.599, 6.738, 11.011], [5.979, 4.816, 6.353], [10.334, 9.829, 8.232], [5.356, 10.391, 7.522], [4.13, 4.898, 8.949], [1.809, 9.721, 6.609], [2.521, 4.702, 12.468], [4.782, 2.168, 10.451], [3.577, 0.885, 5.816], [9.33, 0.823, 10.271], [6.175, 5.665, 12.095], [8.768, 8.691, 12.176], [8.545, 7.534, 8.202], [8.209, 5.105, 21.673], [8.532, 6.388, 17.565], [2.957, 6.224, 21.97], [1.127, 6.374, 17.587], [9.535, 3.884, 16.443], [9.959, 0.973, 21.971], [9.883, 8.622, 18.565], [8.207, 7.631, 21.481], [8.687, 3.869, 19.018], [4.707, 3.641, 23.07], [4.699, 2.384, 21.487], [6.457, 7.597, 23.433], [2.957, 0.976, 21.971], [7.004, 8.844, 18.593], [6.459, 6.223, 21.965], [4.706, 8.89, 23.068], [2.96, 4.79, 23.5], [2.029, 9.177, 18.538], [5.468, 5.582, 15.398], [1.204, 7.631, 21.484], [8.102, 7.413, 19.348], [4.515, 7.348, 15.681], [2.65, 9.923, 16.561], [6.46, 4.789, 23.493], [1.205, 2.382, 21.488], [8.043, 1.312, 15.028], [9.503, 7.912, 16.5], [6.458, 0.973, 21.97], [9.958, 2.346, 23.441], [2.955, 7.598, 23.439], [6.457, -0.463, 23.496], [2.958, -0.461, 23.497], [4.707, -0.142, 21.677], [8.207, 2.381, 21.485], [6.397, 1.133, 19.87], [1.43, 7.305, 14.777], [8.17, 2.023, 19.253], [10.712, -0.022, 18.549], [4.662, 2.099, 19.202], [4.242, 3.886, 18.537], [1.345, 3.914, 18.35], [1.207, 8.886, 23.068], [8.208, 8.886, 23.066], [9.958, -0.464, 23.498], [7.452, 4.295, 14.283], [2.859, 6.044, 15.323], [6.484, 6.441, 19.817], [2.922, 4.931, 17.478], [10.018, 6.307, 19.802], [8.208, -0.144, 21.679], [8.04, 5.311, 12.828], [10.133, 4.868, 18.08], [9.957, 7.594, 23.436], [1.232, 7.433, 19.312], [3.014, 1.271, 19.815], [8.209, 3.639, 23.066], [4.222, 6.535, 17.53], [9.956, 4.788, 23.495], [5.205, 2.347, 14.964], [1.208, 3.638, 23.072], [6.743, 2.368, 17.763], [6.456, 2.349, 23.438], [2.859, 6.48, 19.807], [1.208, -0.145, 21.678], [1.21, 5.103, 21.679], [2.956, 2.348, 23.443], [9.959, 6.222, 21.966], [4.699, 7.633, 21.483], [10.025, 1.2, 19.904], [4.706, 5.107, 21.678], [9.019, 0.802, 17.674], [0.801, 8.909, 16.03], [1.611, 2.636, 19.71], [8.244, 3.447, 11.879], [3.436, 10.261, 13.74], [6.856, 1.613, 13.186], [1.208, 0.866, 17.134], [4.402, 4.374, 13.76], [10.124, 6.632, 15.158], [3.022, 8.675, 14.863], [5.158, 10.391, 13.182], [5.829, 8.063, 14.294], [2.928, 0.917, 15.104], [7.343, 9.443, 12.445], [10.087, 1.873, 15.671], [4.543, 9.097, 16.891], [7.057, 4.361, 16.664], [8.185, 9.023, 15.766], [6.791, 0.005, 16.746], [4.76, 8.039, 19.177]]}, "run_times": ["melt and quench of 2 cells with the learned potential PET-MAD, 64 runs (162 atoms): 2,010 to 5,324 s each on 4 vCPUs (AMD EPYC, Intel Xeon).", "r²SCAN relaxation, 127 runs (162 atoms): 122 to 1,111 s each on 16 vCPUs (AMD EPYC, Intel Xeon).", "HSE06 single point, 4 runs (162 atoms): 418 to 564 s each on 16 vCPUs (AMD EPYC)."]}